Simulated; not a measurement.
{"formula": "CaMg11Rh", "space_group": "C2/m", "property": "electric field gradients and quadrupole couplings", "method": {"name": "r²SCAN", "program": "dft", "known_error": "In our tests on 74 crystals, 83 quadrupole couplings of various elements lay typically 10% from the measured ones, and within 25% four times in five, though small ones can be far off."}, "notes": ["The gradients are for atoms at rest. Vzz is the tensor's principal value of largest size. A coupling is the size of eQVzz/h, for the isotope's tabulated quadrupole moment Q (Stone, IAEA, INDC(NDS)-0833, 2021). A site's number counts its element's sites in the structure's order."], "caution": "Some of these results are doubtful; see the notes after them.", "values": {"sites": {"Ca": {"Vzz_1e21_V_per_m2": -0.48, "asymmetry": 0.31, "isotope": "43Ca", "quadrupole_coupling_size_MHz": 0.475, "highest_NQR_line_MHz": 0.101}, "Mg1": {"Vzz_1e21_V_per_m2": -2.07, "asymmetry": 0.08, "Vzz_axis": "towards a neighbouring Rh", "isotope": "25Mg", "quadrupole_coupling_size_MHz": 9.98, "highest_NQR_line_MHz": 2.99}, "Mg2": {"Vzz_1e21_V_per_m2": -0.54, "asymmetry": 0.92, "Vzz_axis": "at 39° to its shortest bond (to Mg)", "isotope": "25Mg", "quadrupole_coupling_size_MHz": 2.6, "highest_NQR_line_MHz": 0.697}, "Mg3": {"Vzz_1e21_V_per_m2": -1.44, "asymmetry": 0.43, "Vzz_axis": "towards a neighbouring Rh", "isotope": "25Mg", "quadrupole_coupling_size_MHz": 6.95, "highest_NQR_line_MHz": 2.02}, "Mg4": {"Vzz_1e21_V_per_m2": -1.1, "asymmetry": 0.56, "Vzz_axis": "towards a neighbouring Rh", "isotope": "25Mg", "quadrupole_coupling_size_MHz": 5.31, "highest_NQR_line_MHz": 1.51}, "Rh": {"Vzz_1e21_V_per_m2": -0.66, "asymmetry": 0.13}}}, "structure": {"cell": {"a": 5.734, "b": 14.284, "c": 7.675, "beta": 111.45}, "sites": [["Ca", "2a", 0, 0, 0], ["Mg", "2c", 0, 0, 0.5], ["Mg", "4e", 0.25, 0.25, 0], ["Mg", "8j", 0.0938, 0.3968, 0.224], ["Mg", "8j", 0.199, 0.1666, 0.3628], ["Rh", "2d", 0, 0.5, 0.5]], "relaxed_in": "r²SCAN", "starting_structure": "a calculated one from the Alexandria database"}, "ground_state": {"method": "r²SCAN", "program": "dft", "energy_above_hull_meV_per_atom": 43, "magnetic_order": "none"}, "notes_on_the_results": {"notes": ["At Ca and Rh, a coarser mesh of k-points may change the gradient by up to a quarter, or by 0.04 × 10²¹ V/m² where it is small.", "Where the asymmetry is near 1, Vzz's sign and axis say little."]}, "run_times": {"this_property": ["r²SCAN single point with electric field gradients, 2 runs (13 atoms): 12 s (375 k-points) and 22 s (756 k-points) on 16 vCPUs (AMD EPYC)."]}}